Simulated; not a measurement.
{"formula": "Sc4NiCu2Zn", "space_group": "R-3m", "property": "optical response and colour of a metal", "method": {"name": "r²SCAN", "program": "dft", "known_error": "In our tests on 21 metals, its reflectance near 633 nm missed the measured one by 4 percentage points in the median, but by 19 to 28 in copper, TiN and AuAl₂, and in an earlier test by 38 in VN."}, "notes": ["The spectrum is that of independent particles, without local fields or spin–orbit coupling. The free electrons' damping isn't calculated, but taken as 0.1 eV. The transitions between bands are smeared by 0.1 eV, and their lifetimes, which would smooth peaks and dips, are left out.", "A reflectance is a flat surface's at normal incidence, and the colour is that of its mirror reflection in daylight. They and ε are means over polarisations. The film is free-standing and has that mean ε, and the sunlight is AM1.5G. The sphere is far smaller than the wavelength, and a value for a range is a mean over photon energy.", "r²SCAN puts the filled d bands of Cu too high, so any transitions from them begin too low, in a true metal by some tenths of an eV.", "The lowest plasmon is taken as the first energy at which ε₁ rises through zero with an ε₂ under 2, or under 5 if that zero is sharp. The strongest peak of energy loss can lie far higher. Over 8 eV ε₁ often grazes zero, so the plasmon can be many eV wide, and another zero could have counted. Its energy hasn't been tested against measurement."], "values": {"unscreened_plasma_energy_of_free_electrons_eV": 4.63, "least_unscreened_plasma_energy_over_polarisations_eV": 4.41, "polarisation_of_plasmon_and_onset": "none, as they are those of the mean ε", "lowest_plasmon_eV": 13.32, "interband_onset_eV": null, "reflectance_percent": {"450 nm": 37, "550 nm": 40, "633 nm": 41, "650 nm": 42}, "permittivity_at_633_nm": {"ε1": -0.48, "ε2": 8.6}, "interband_ε2": {"0.5 eV": 93, "0.75 eV": 31, "1 eV": 13, "1.25 eV": 7.4, "1.5 eV": 8.0, "2 eV": 8.4, "3 eV": 9.1, "5 eV": 8.2}, "plasmonic_quality_−ε1/ε2_at_633_nm": 0.06, "colour_CIELAB": {"L*": 69, "a*": 0, "b*": 3, "C*": 3}, "sunlight_absorbed_by_an_opaque_piece_percent": 42, "daylight_through_a_10_nm_film_percent": 43, "width_of_hyperbolic_range_eV": 0.0, "absorption_of_a_small_sphere_in_water_um2_per_um3": {"400 to 700 nm": 23, "700 to 1350 nm": 10}, "mean_interband_ε2_from_800_to_2500_nm": 24}, "structure": {"cell": {"a": 4.583, "c": 22.392}, "sites": [["Sc", "6c", 0, 0, 0.1204], ["Sc", "6c", 0, 0, 0.3712], ["Ni", "3a", 0, 0, 0], ["Cu", "6c", 0, 0, 0.2461], ["Zn", "3b", 0, 0, 0.5]], "relaxed_in": "r²SCAN", "starting_structure": "a calculated one from the Alexandria database"}, "ground_state": {"method": "r²SCAN", "program": "dft", "energy_above_hull_meV_per_atom": 2, "magnetic_order": "none"}, "notes_on_the_results": {"notes": ["The free electrons' plasma energy is 4.63 eV (4.7 across c and 4.4 along c). The mean ε₁ first rises through zero at 2.01 eV, but with an ε₂ of 8.7 that is too damped to count as a plasmon. The lowest zero that is sharp, or has little loss, is the plasmon at 13.32 eV.", "Up to 8 eV, the mean ε₂ of the transitions between bands has local peaks of 11 at 4.0 eV and 9.1 at 5.4 eV. It is already over 1 at 0.3 eV, the lowest energy that is looked at, so no onset is given. A clear window, in which it stays under 1 just above the plasmon, is looked for only where the plasmon lies under 5 eV.", "The absorption of a small sphere of it in water has no strong, clear peak between 0.5 and 5 eV, but rises to 52 μm² per μm³ by 5 eV. The sphere's plasmon needs ε₁ near −3.5 and a small ε₂.", "From 4.58 eV to 4.78 eV, ε₁ is negative for one polarisation and positive for another. But to count as hyperbolic it has to be larger in size than ε₂ in both, and no such range is 0.05 eV wide. Within that stretch it comes nearest at 4.65 eV, where ε is 0.49 + 7.5i across c and −0.48 + 7.3i along c."]}, "run_times": {"this_property": ["r²SCAN single point with independent-particle optics (8 atoms, 500 k-points, 123 bands, k·p interpolation between the k-points): 1.7 min on 4 vCPUs (AMD EPYC)."]}}